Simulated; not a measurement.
{"formula": "MnZr(BO3)2", "space_group": "R-3", "property": "dielectric response", "method": {"name": "r²SCAN+U (U = 1.7 eV on Mn) finite displacements for the vibrations and the Born charges, by forces and Berry phases, and HSE06 perturbation theory for the electronic permittivity, at 0 K, in its magnetic order and averaged over that order's domains", "program": "dft", "known_error": "In our tests of this method on magnetic insulators in which HSE06 gave a value, most of them with a U, the electronic permittivity was typically 5% from the measured one (12 crystals, whose mean errors reached 10%), and the static one typically 7% (15, many measured at room temperature, whose mean errors reached 21%)."}, "notes": ["Perturbation theory here doesn't take r²SCAN with spin, so the electronic permittivity is HSE06's, on the same structure.", "The indices and the reflectance, at normal incidence, hold well below the gap and above the vibrations, and the polarisability is by Clausius and Mossotti's relation. A single permittivity is a mean over directions, and the single index and the reflectance follow from the mean electronic permittivity. The principal indices are listed lowest first, and the birefringence is their spread.", "Tensors have x along a and y in the plane of a and b, and a Born tensor is that of the atom at its site's listed position, with a row for each direction of the field.", "The listed frequencies are harmonic, at Γ and transverse, with each degenerate set given once. Stability away from Γ wasn't calculated.", "The remaining notes are on the crystal's structure and ground state.", "In our tests on oxides of divalent Mn or Ni, the gap in r²SCAN with a U was mostly too narrow, by up to 1.8 eV.", "r²SCAN+U can choose the wrong magnetic order, or give one to a crystal that really has none."], "values": {"static_permittivity": 13.2, "electronic_permittivity": 3.48, "ionic_permittivity": 9.69, "refractive_index": 1.87, "principal_refractive_indices": [1.797, 1.9, 1.9], "birefringence": 0.103, "reflectance_below_the_gap": 0.091, "electronic_polarisability_Å3_per_formula_unit": 11.3, "static_permittivity_tensor": [[14.0, 0, 0], [0, 14.0, 0], [0, 0, 11.6]], "electronic_permittivity_tensor": [[3.61, 0, 0], [0, 3.61, 0], [0, 0, 3.23]], "born_charges_e": [{"site": "Mn", "mean": 2.59, "tensor": [[2.46, -0.07, 0], [0.07, 2.46, 0], [0, 0, 2.83]]}, {"site": "Zr", "mean": 5.32, "tensor": [[5.49, -0.39, 0], [0.39, 5.49, 0], [0, 0, 4.98]]}, {"site": "B", "mean": 2.4, "tensor": [[3.17, 0.36, 0], [-0.36, 3.17, 0], [0, 0, 0.85]]}, {"site": "O", "mean": -2.12, "tensor": [[-1.78, 0.11, 0.4], [0.2, -2.98, 0.63], [0.41, 0.49, -1.58]]}], "infrared_active_frequencies_cm-1": [163, 180, 208, 257, 314, 373, 622, 700, 940, 1211], "permittivity_that_each_adds": [1.58, 1.94, 1.53, 0.01, 2.9, 0.62, 0.2, 0.2, 0.01, 0.69], "other_optical_frequencies_cm-1": [222, 296, 381, 470, 631, 733, 953, 1231], "highest_polar_longitudinal_frequency_cm-1": 1392}, "structure": {"cell": {"a": 4.829, "c": 15.471}, "sites": [["Mn", "3a", 0, 0, 0], ["Zr", "3b", 0, 0, 0.5], ["B", "6c", 0, 0, 0.2487], ["O", "18f", 0.0137, 0.2917, 0.2478]], "relaxed_in": "r²SCAN+U (U = 1.7 eV on Mn)", "starting_structure": "a calculated one from the Open Quantum Materials Database"}, "ground_state": {"method": "r²SCAN+U", "program": "dft", "energy_above_hull_meV_per_atom": 9, "magnetic_order": "antiferromagnetic"}, "notes_on_the_results": {"notes": ["Of the 9.69 that the ions add to the mean permittivity, 2.90 comes from the vibration at 314 cm⁻¹ (kinetic energy 72% O and 21% Zr), 1.94 from that at 180 cm⁻¹ (47% Mn and 46% O) and 1.58 from that at 163 cm⁻¹ (37% O, 35% Mn and 27% Zr). The polar vibrations' mean frequency, weighted by what each adds and taken over inverse squares, is 226 cm⁻¹.", "The lowest optical vibration's kinetic energy is 37% O, 35% Mn and 27% Zr, and the highest one's 76% B and 24% O.", "The structure's symmetry forbids piezoelectricity.", "For comparison, the crystal was relaxed again and calculated wholly in PBEsol, with a U of 3.9 eV on Mn. Its volume there is 0.4% smaller. Its gap on the k-mesh is then 3.60 eV. That gives a mean electronic permittivity of 3.96 and a static one of 14.3, with the lowest vibration at 155 cm⁻¹. That relaxation, and any run in PBEsol with phonons or Berry phases, count in this record's times, but not in its values."]}, "run_times": {"this_property": ["r²SCAN+U finite-difference Γ-point phonons with their ground state (20 atoms, 40 k-points, spin-polarised): 4.2 min on 16 vCPUs (AMD EPYC).", "r²SCAN+U single point with Berry-phase polarisation, 31 runs (20 atoms, 60 k-points, spin-polarised): 6 to 45 s each on 16 vCPUs, summing to 6.7 min.", "HSE06 single point (20 atoms, 18 k-points, spin-polarised): 25 s on 16 vCPUs (AMD EPYC).", "HSE06 DFPT permittivity and Born charges with their ground state (20 atoms, 18 k-points, further k-points of its own for the field's response, spin-polarised): 4.6 min on 16 vCPUs (AMD EPYC).", "PBEsol+U single point (20 atoms, 40 k-points, spin-polarised): 12 s on 4 vCPUs (AMD EPYC).", "PBEsol+U single point (20 atoms, 216 k-points, spin-polarised): 19 s on 16 vCPUs (AMD EPYC).", "PBEsol+U relaxation (20 atoms, 40 k-points, spin-polarised, 6 steps): 12 s on 16 vCPUs (AMD EPYC).", "PBEsol+U single point with band energies, 3 runs (20 atoms, 216 k-points, spin-polarised): from 19 s (bands at 53 k-points) to 32 s (bands at 187 k-points) on 16 vCPUs (AMD EPYC), summing to 72 s.", "PBEsol+U DFPT Γ-point phonons, permittivity and Born charges with their ground state (20 atoms, 40 k-points, further k-points of its own for the field's response, spin-polarised): 93 s on 16 vCPUs (AMD EPYC).", "Together these used 5.1 vCPU-hours."]}}